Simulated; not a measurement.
{"material": "amorphous Hf₅₅La₃₆Ta₉ oxide", "nominal_atomic_percent": {"Hf": 19.2, "La": 12.57, "O": 65.1, "Ta": 3.14}, "how_its_cells_were_made": "The learned potential PET-MAD-S 1.6 cooled 6 melts of about 102 atoms (starting temperature 4100 to 4500 K) at 91 to 99 K/ps, with its pressure corrected to DFT's, to 45% of their starting temperature, and then to 300 K in a few ps. VASP, in r²SCAN+rVV10 without spin, then relaxed each glass's atoms and volume at 0 K. Springs kept the hot anions from pairing. So fast a quench leaves more disorder than a real glass has, and the composition may really crystallise or unmix.", "cell": "Number 5 of 6. One cell's values scatter about the glass's.", "atoms_in_the_cell": {"Hf": 19, "La": 13, "O": 65, "Ta": 3}, "structure": {"method": "A learned potential's quench, last relaxed in r²SCAN+rVV10 by our DFT code.", "cubic_cell_side_angstrom": 11.305, "positions_angstrom": {"Hf": [[6.63, 1.41, 7.55], [8.77, 4.62, 1.1], [11.13, 7.37, 2.29], [10.4, 7.76, 7.96], [5.92, 6.1, 1.53], [1.55, 1.34, 0.76], [8.2, 8.37, 1.6], [8.24, 6.56, 4.89], [0.8, 2.57, 8.86], [5.15, 4.95, 8.35], [3.24, 4.06, 0.22], [7.37, 7.29, 9.84], [11.24, 5.75, 10.42], [4.29, 1.93, 2.64], [6.96, 10.54, 10.16], [3.73, 10.3, 0.81], [10.15, 2.21, 5.92], [0.39, 11.02, 7.18], [0.57, 3.58, 2.82]], "La": [[5.72, 9.98, 3.86], [9.57, 1.11, 1.4], [8.63, 4.38, 8.19], [0.54, 5.29, 5.73], [2.88, 7.22, 2.83], [6.4, 2.52, 10.97], [7.27, 3.06, 3.94], [0.36, 9.56, 10.86], [3.9, 10.84, 8.39], [3.26, 7.18, 10.41], [2.83, 1.94, 5.99], [2.9, 7.97, 6.71], [1.26, 10.69, 3.74]], "O": [[10.4, 3.91, 6.87], [8.16, 2.21, 6.49], [3.87, 6.52, 8.29], [2.33, 3.87, 4.49], [7.9, 9.91, 2.97], [1.71, 10.67, 1.23], [11.3, 0.78, 10.97], [6.82, 5.97, 8.36], [2.91, 6.36, 5.14], [8.37, 8.34, 7.97], [10.5, 3.48, 1.42], [0.51, 1.49, 2.45], [5.62, 0.74, 9.39], [10.68, 1.41, 7.82], [1.86, 5.3, 10.73], [5.01, 3.48, 1.34], [0.79, 7.21, 6.99], [7.85, 6.58, 0.58], [7.43, 5.1, 2.59], [5.61, 10.23, 0.29], [4.87, 3.1, 4.22], [2.38, 3.1, 1.82], [3.71, 0.98, 0.83], [8.0, 0.69, 10.96], [3.1, 0.88, 3.85], [7.61, 4.82, 5.4], [4.91, 1.06, 6.73], [7.41, 10.53, 5.56], [10.35, 10.61, 3.03], [0.52, 7.48, 9.58], [1.9, 0.78, 8.23], [8.02, 4.18, 10.65], [9.02, 1.25, 4.23], [5.64, 6.78, 10.8], [0.57, 1.08, 5.53], [5.02, 9.4, 6.63], [8.03, 8.98, 10.92], [1.72, 3.49, 7.42], [7.47, 10.92, 8.07], [5.87, 0.84, 2.96], [2.07, 2.61, 10.5], [0.95, 8.31, 3.68], [9.67, 6.66, 6.22], [4.54, 4.36, 6.52], [7.04, 7.96, 5.56], [4.52, 4.11, 10.01], [10.68, 3.47, 4.38], [10.39, 5.97, 0.85], [9.46, 6.46, 9.32], [0.73, 5.62, 3.07], [10.96, 9.66, 8.45], [3.75, 9.42, 2.62], [2.1, 10.17, 6.42], [9.19, 7.27, 3.17], [6.5, 3.2, 8.46], [1.42, 7.71, 0.99], [10.15, 8.76, 1.15], [2.99, 9.6, 10.33], [7.97, 2.75, 1.68], [10.27, 10.24, 5.77], [4.88, 5.76, 3.46], [6.23, 7.88, 2.29], [6.13, 8.89, 8.96], [3.83, 5.91, 1.07], [10.84, 4.0, 9.56]], "Ta": [[6.93, 9.25, 7.08], [4.01, 4.76, 4.77], [9.07, 10.7, 4.39]]}}, "density": {"method": "The volume that VASP's r²SCAN+rVV10 gave after the learned potential's quench.", "known_error": "It was 4% from the measured density (root mean square) in 45 oxide glasses and dense films.", "g_per_cm3": 7.79}, "thermal_conductivity": {"method": "Calculated by the harmonic theory of Allen and Feldman, in r²SCAN+rVV10 without spin, by our plane-wave PAW DFT code. That relaxed the cell's atoms again at its volume, to 0.003 eV/Å, and found its force constants by perturbation theory, at 500 eV and Γ. They were interpolated to 4×4×4 wavevectors, with the long-ranged forces of the Born charges. A mode's diffusivity sums its couplings to the others by the heat flux, and we gave that sum's delta function a Gaussian's standard deviation of 0.98 meV, which is four spacings of the lower half of the modes. The modes have Bose–Einstein statistics, and the structure is frozen at every temperature. Anharmonicity, the long free paths of sound waves, any electrons' heat and a film's interfaces are left out.", "known_error": "It usually reads low, and it failed its check on films. For about 55 bulk oxide glasses at room temperature, it gave a median 0.8 of the measured value, and 0.65 to 1.1 for eight in ten. About a quarter of those were measured as diffusivities, which we multiplied by our own heat capacities. For 19 oxide and nitride films the median was 0.8 too, but that range was 0.5 to 1.6, and it predicted the changes between one laboratory's films no better than assuming none. In–Zn and In–Ga–Zn oxides read 0.45 to 0.75, and no oxide of Hf or Zr could be checked. Other temperatures are nearly unchecked, and the cold values can be much lower still, as Si₃N₄'s was at 100 K.", "at_300_k_w_per_m_k": 0.703, "along_x_y_and_z_at_300_k_w_per_m_k": [0.721, 0.72, 0.669], "by_temperature_w_per_m_k": {"100 K": 0.374, "150 K": 0.499, "200 K": 0.591, "250 K": 0.657, "300 K": 0.703, "400 K": 0.761, "500 K": 0.792, "600 K": 0.811}}, "dielectric_response": {"method": "Perturbation theory in r²SCAN+rVV10 by our DFT code, on a shifted 2×2×2 mesh, with the ions' part from the harmonic modes at Γ. One soft mode can dominate that part in a cell.", "known_error": "These weren't themselves checked against measurements. In 356 oxide cells both constants were a median 2% above those of a method in VASP, whose static constant erred by about 25% against measured oxides. That one was 1.6 to 1.8 times too high for five of nine films with much La or Zr, and only 0.4 to 0.6 of the four highest measured constants, those of Nb₂O₅, SrTa₂O₆, LaLuO₃ and a bismuth borate.", "electronic_dielectric_constant": 4.17, "static_dielectric_constant": 18.4, "mean_born_charges_e": {"Hf": 4.78, "La": 4.19, "O": -2.49, "Ta": 5.61}}, "run_times": ["r²SCAN+rVV10 relaxation, perturbation theory with a field and Allen–Feldman sums in our DFT code (100 atoms): 808 s on 16 vCPUs (AMD EPYC)."]}